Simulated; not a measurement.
{"formula": "CuAsF6", "space_group": "P-31c", "property": "relaxed structure and formation energy", "method": {"name": "r²SCAN", "program": "dft", "known_error": "On oxides and halides in our tests, it missed measured formation enthalpies by 0.07 eV per atom and volumes by 1% on average. Its competing phases and elements may have used any of our builds. Put on one zero, their energies agreed within 0.13 meV per atom in nine of ten, but about one magnetic run in fifty ended in another state."}, "notes": ["A learned potential took the relaxation's first steps, and DFT finished it. No distortion of lower symmetry was looked for, except any that an order of spins or orbitals brings, so the crystal may be unstable against one.", "The hull is built from a list of measured and predicted phases of these elements, in the same method. Most of those were relaxed by a learned potential and then loosely by DFT, which in a few left the potential's cell as it was.", "In our tests the cohesive energies of 22 transition metals missed by 0.4 eV per atom on average, and a compound carries its elements' errors in proportion.", "The formation energy is relative to fcc Cu, black As (not its usual form) and F₂ molecules.", "r²SCAN puts Cu's and Ag's filled d levels too high, so such a compound's gap is typically 1 to 2 eV too narrow, and can close."], "caution": "Some of these results are doubtful; see the notes after them.", "values": {"formation_energy_eV_per_atom": -2.012, "energy_above_hull_meV_per_atom": 96, "cohesive_energy_eV_per_atom": 3.52, "band_gap_eV": 0.15, "gap_is_direct": true, "least_direct_gap_eV": 0.15, "density_g_per_cm3": 4.15, "volume_Å3_per_atom": 12.62, "magnetic_order": "none", "dimensions_of_bonding": 3, "is_polar": false, "nearest_neighbours_Å": {"As–F": 1.77, "Cu–F": 2.16}, "neighbours": {"Cu": "6 F at 2.16 Å [CuF₆ octahedron, angles 86 to 103°]", "As": "6 F at 1.77 Å [AsF₆ octahedron]", "F": "1 As at 1.77 Å and 1 Cu at 2.16 Å (As–F–Cu 142°)"}, "lowest_mixture_of_other_formulas": [{"formula": "Cu(AsF6)F", "space_group": "Imma", "share_of_atoms": 0.562, "formation_energy_eV_per_atom": -2.128, "structure_is_from": "the Materials Project"}, {"formula": "AsF3", "space_group": "Pna2_1", "share_of_atoms": 0.25, "formation_energy_eV_per_atom": -2.271, "structure_is_from": "the Materials Project"}, {"formula": "CuF2", "space_group": "P2_1/c", "share_of_atoms": 0.188, "formation_energy_eV_per_atom": -1.833, "structure_is_from": "the Materials Project"}], "energy_above_that_mixture_meV_per_atom": 96}, "structure": {"cell": {"a": 4.984, "c": 9.386}, "sites": [["Cu", "2c", "1/3", "2/3", 0.25], ["As", "2b", 0, 0, 0], ["F", "12i", 0.0217, 0.2992, 0.1092]], "relaxed_in": "r²SCAN", "before_relaxation": {"source": "a calculated one from the Alexandria database", "space_group": "P-31c", "cell": {"a": 5.095, "c": 9.474}, "sites": [["Cu", "2c", "1/3", "2/3", 0.25], ["As", "2b", 0, 0, 0], ["F", "12i", 0.0345, 0.308, 0.1118]]}}, "notes_on_the_results": {"notes": ["With a gap as narrow as this crystal's, r²SCAN can put the wrong valley lowest, as it does in Ge.", "Through its 6 F, Cu shares corners with 6 As. Through its 6 F, As shares corners with 6 Cu.", "Another structure of this formula, one built by analogy with a form of AgAsF₆, in space group Fm-3m, lies 8 meV per atom above the crystal.", "No moments survive from a start with parallel spins.", "The band gap is direct, at Γ."]}, "run_times": {"relaxation_and_ground_state": ["The learned potential PET-MAD, first guess at the structure, which DFT may not use (16 atoms): 11 s on 4 vCPUs (Intel Xeon).", "r²SCAN single point, 4 runs (16 atoms): from 7 s (75 k-points, light settings) to 15 s (256 k-points) on 4 vCPUs (Intel Xeon), summing to 44 s.", "r²SCAN relaxation (16 atoms, 108 k-points, 7 steps): 10 s on 16 vCPUs (AMD EPYC).", "r²SCAN single point with band energies (16 atoms, 150 k-points, bands at 72 k-points): 7 s on 16 vCPUs (AMD EPYC).", "r²SCAN single point with band energies (16 atoms, 150 k-points, bands at 3 k-points): 15 s on 4 vCPUs (Intel Xeon).", "Together these used 9.2 vCPU-minutes."]}}